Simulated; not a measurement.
{"material": "amorphous SiO₂/largely crystalline HfO₂ with an oxide layer of 50% Sc and 50% Ta, at 10.9×10¹⁴ cations/cm²", "family": "thinner and thicker dipole layers between amorphous silica and largely crystalline hafnia", "design": {"dopant": "Ta", "codopant": "Sc", "share": 50, "cations": 12}, "added_cations_1e14_per_cm2": {"Sc": 5.44, "Ta": 5.44}, "method": "Learned potentials made this structure. NEP89 quenched the two films, and PET-MAD relaxed them, and then, with every mass set to 25 u, melted the middle of the stack at 5000 K, held it at 3200 K for 4.5 ps, cooled it to 1400 K in 9 ps and then to 100 K, and relaxed it. r²SCAN at 500 eV (PAW, Γ point, dipole correction) then relaxed it for up to 12 steps, towards 0.12 eV/Å. Atoms tagged 0 stayed where the potentials put them, and those tagged 2 moved as one body. The undoped stacks' and crystalline oxides' values were calculated beforehand in the DFT code, with the same PAW files. A threshold shift is the vacuum step of a blank, which is the same stack with a layer of HfO₂, less this stack's. The blank's layer has as many cations as this one. What HSE06 adds to the blank is taken from a blank with eight. No cell was tested for whether bonds still join the silica to the hafnia.", "check_against_measurements": "At this dose the method failed its check. With La, Al and Y, mean shifts from the blank were 0.37 V off, where predicting no shift gives 0.29, though the three came out in the measured order. From the stack with no layer, which wasn't the check's zero, they were 0.20 V off. The measured values were interpolated or scaled from other doses, and the other elements and quantities are unchecked at this one. Measured with Sc alone, in other stacks: −0.05 V for a whole film of its oxide, with fixed charge taken out (Adachi et al., ECS Transactions 11(4), 157, 2007). Measured with Ta alone, in other stacks: about +0.1 V from a cap of unknown dose (Sato et al., VLSI Symposium 2008).", "limits": "There is no silicon channel, gate metal or fixed charge, and the layer was put at the interface by hand. The potentials have no explicit long-range electrostatics. PET-MAD's energies favour large dipoles more than r²SCAN's do, so it probably exaggerates differences between layers. The slab's free faces can set its gap. The melt's height is fixed by an assumed volume for each oxide, which the added thickness mostly repeats.", "note": "This is one small glass. Its step scatters from glass to glass by 0.6 to 1.2 V, depending on the layer, so only the mean of many is a prediction. A state's shares are as the DFT code divides it among the atoms, and another division would give other shares.", "zero_of_the_shifts": "The blank only adds HfO₂ to HfO₂, which should shift nothing, yet its vacuum step lies 0.41 ± 0.05 V from that of the stack with no layer, for an unknown cause. So the zero of these shifts is unsure by about that much, and those from the blank were mostly more negative than the measured ones. This layer's mean shift is negative from the blank and positive from the stack with no layer, so the calculation doesn't show which way it moves a threshold.", "threshold_shift_of_all_cells_V": {"mean": -0.111, "standard_error": 0.075, "cells": 128, "mean_from_the_stack_with_no_layer": 0.299}, "r2SCAN": {"vacuum_step_hafnia_less_silica_eV": -1.982, "slab_gap_eV": 3.268, "highest_filled_state_shares": {"O": 0.94, "Si": 0.02, "Hf": 0.02, "Ta": 0.0, "Sc": 0.01}, "lowest_empty_state_shares": {"O": 0.33, "Si": 0.0, "Hf": 0.1, "Ta": 0.54, "Sc": 0.03}, "threshold_shift_V": 0.037, "largest_force_left_eV_per_angstrom": 0.08, "dopants": {"Sc": {"effective_coordination_number": 5.04, "oxygen_bond_angstrom": 2.089, "share_of_its_oxygens_on_Si": 0.33, "share_of_its_oxygens_on_Hf": 0.48}, "Ta": {"effective_coordination_number": 4.69, "oxygen_bond_angstrom": 1.922, "share_of_its_oxygens_on_Si": 0.14, "share_of_its_oxygens_on_Hf": 0.66}}, "Si_O_Si_bridges": 42, "oxygens_on_one_Si": 12, "O_O_bonds": 0}, "structure_from_the_learned_potentials": {"cell_angstrom": [10.5, 10.5, 30.0], "elements": "O O O O O Si Si O O O O O O O Si O O Si O O O Si Si Si Si O O Si O O O Si O Si O O O O O O O Si O O O Si O Si O O Si Si O O Si O Si O O Si Si O O O Si O Si O O Si O Si Hf Hf Hf Hf Hf O O O O Hf O O Hf O Hf Hf Hf O O O O Hf O Hf O O O O O O O O O O O O O O O Hf Hf O Hf O Hf O O O Hf O Hf O O O O Hf O Hf O Hf Hf Hf O O O O O O O O O Hf O Ta O O O O O O Sc O O O Ta O Ta Sc O O Sc Ta O O O O O Sc O O O Ta Sc O Ta O O Sc", "tags": "111011110011111000011110100010110000011011011000010000010010110001100001212121212122212122111222111222212211211212212212111122111111212212212211111111111111111111111111111111111111", "positions_angstrom": [[1.294, 2.387, 10.629], [5.078, 9.201, 11.272], [2.35, 4.884, 9.783], [6.349, 4.383, 5.498], [6.669, 8.835, 9.155], [3.614, 8.514, 11.473], [3.407, 5.388, 10.925], [6.527, 7.095, 11.24], [3.03, 7.819, 5.851], [0.044, 4.913, 8.229], [10.078, 10.444, 10.13], [3.497, 5.677, 15.138], [1.802, 3.873, 14.378], [7.497, 4.723, 10.838], [2.664, 1.676, 10.252], [4.617, 9.996, 6.019], [5.6, 1.878, 5.505], [1.66, 4.864, 8.285], [2.139, 3.711, 7.253], [3.546, 6.984, 11.097], [3.078, 8.935, 12.968], [7.781, 3.16, 10.508], [2.507, 9.514, 8.94], [7.954, 4.515, 5.763], [6.348, 5.747, 10.353], [3.749, 8.804, 8.2], [10.024, 2.492, 7.184], [2.183, 3.877, 5.632], [6.549, 2.669, 9.628], [4.959, 3.397, 7.578], [10.175, 8.434, 12.148], [2.445, 5.332, 13.909], [3.728, 3.622, 5.202], [8.817, 10.15, 5.899], [9.662, 0.844, 5.167], [1.021, 2.878, 5.037], [1.15, 9.013, 8.197], [9.834, 2.722, 13.627], [6.462, 6.264, 8.823], [2.187, 6.271, 7.69], [2.97, 4.924, 12.419], [8.17, 10.046, 16.053], [5.723, 0.973, 7.977], [9.49, 8.274, 9.5], [2.478, 0.623, 9.0], [6.803, 7.678, 8.05], [1.872, 5.429, 5.223], [10.202, 9.527, 8.681], [5.679, 7.827, 6.881], [5.904, 3.368, 17.589], [5.149, 3.364, 5.95], [10.038, 2.383, 5.556], [9.385, 9.998, 7.4], [8.171, 4.303, 7.378], [5.798, 0.552, 6.395], [4.0, 2.422, 9.745], [9.48, 3.697, 8.126], [8.848, 3.365, 5.016], [7.538, 3.91, 15.096], [4.233, 8.568, 6.686], [6.533, 8.652, 10.78], [9.155, 3.132, 9.585], [7.244, 10.468, 6.016], [8.555, 5.945, 5.246], [9.135, 7.288, 5.966], [4.927, 4.969, 10.559], [5.272, 2.341, 8.754], [8.223, 7.359, 7.324], [0.26, 7.228, 6.143], [1.817, 6.752, 6.179], [8.934, 8.699, 5.164], [9.388, 9.066, 10.945], [0.998, 1.349, 24.547], [0.045, 4.854, 20.958], [3.593, 3.1, 23.462], [7.912, 5.782, 15.806], [8.841, 6.599, 23.439], [3.982, 3.038, 21.338], [2.477, 4.848, 23.167], [3.693, 6.669, 17.818], [7.722, 4.85, 23.154], [2.674, 3.121, 19.706], [4.964, 3.104, 24.936], [7.406, 10.094, 24.972], [6.258, 1.348, 24.558], [4.313, 9.036, 18.94], [3.594, 6.601, 23.46], [0.29, 4.311, 17.719], [8.839, 10.099, 23.438], [2.15, 3.097, 24.983], [8.515, 1.18, 15.915], [4.22, 3.173, 15.586], [6.468, 10.041, 21.074], [6.258, 4.849, 24.556], [10.208, 3.099, 24.914], [1.003, 4.847, 24.549], [1.333, 3.087, 21.274], [8.825, 9.308, 14.833], [9.612, 5.14, 19.207], [5.003, 1.356, 22.977], [5.004, 8.35, 22.975], [7.407, 6.6, 24.97], [2.149, 6.6, 24.976], [6.662, 9.558, 16.441], [7.723, 8.349, 23.151], [10.25, 1.353, 22.958], [6.349, 6.598, 21.008], [1.575, 4.841, 19.492], [10.251, 8.353, 22.959], [3.67, 1.324, 19.374], [3.865, 10.031, 21.262], [6.26, 8.347, 24.554], [8.032, 6.558, 19.564], [7.406, 3.1, 24.972], [1.002, 8.35, 24.547], [3.761, 6.858, 20.926], [3.592, 10.102, 23.459], [4.962, 10.102, 24.931], [0.446, 2.483, 16.307], [2.148, 10.1, 24.98], [7.979, 9.987, 19.615], [2.468, 3.678, 17.406], [5.24, 1.216, 20.806], [9.183, 10.063, 21.33], [10.209, 6.6, 24.913], [4.962, 6.601, 24.935], [9.208, 3.171, 21.318], [5.304, 8.372, 20.759], [1.154, 6.638, 21.049], [5.462, 4.743, 20.841], [9.438, 8.297, 19.48], [5.315, 8.228, 17.125], [8.84, 3.1, 23.439], [10.413, 1.603, 20.868], [2.475, 1.352, 23.164], [10.251, 4.848, 22.961], [1.585, 0.105, 17.964], [2.478, 8.353, 23.166], [5.001, 4.854, 22.976], [6.765, 8.263, 19.147], [10.206, 10.105, 24.913], [7.722, 1.349, 23.161], [9.084, 6.504, 21.339], [0.254, 8.448, 20.949], [5.994, 6.351, 16.5], [2.676, 10.085, 19.347], [1.43, 6.568, 14.068], [2.494, 9.151, 10.504], [0.734, 2.453, 18.989], [3.194, 1.069, 11.744], [8.571, 6.67, 14.311], [1.236, 10.324, 20.702], [2.351, 7.291, 15.942], [6.587, 1.054, 19.069], [2.612, 0.968, 14.86], [9.034, 9.82, 17.497], [2.392, 0.197, 13.164], [8.211, 2.174, 11.662], [9.126, 2.944, 15.262], [10.057, 7.921, 14.066], [4.046, 4.726, 19.405], [1.117, 6.33, 17.593], [10.236, 1.12, 17.645], [7.205, 2.922, 18.734], [6.996, 4.827, 19.367], [1.786, 8.27, 19.316], [0.655, 0.41, 12.811], [7.835, 9.4, 11.368], [9.791, 4.733, 15.996], [10.222, 7.936, 17.491], [8.567, 6.803, 17.476], [3.834, 8.604, 16.007], [8.803, 3.093, 17.721], [2.611, 6.458, 19.378], [4.548, 4.817, 16.792], [6.408, 2.923, 20.692], [2.474, 2.728, 15.66], [9.143, 1.122, 19.362], [0.656, 8.364, 15.838], [10.157, 1.867, 11.707]]}, "structure_after_r2SCAN": {"cell_angstrom": [10.5, 10.5, 30.0], "elements": "O O O O O Si Si O O O O O O O Si O O Si O O O Si Si Si Si O O Si O O O Si O Si O O O O O O O Si O O O Si O Si O O Si Si O O Si O Si O O Si Si O O O Si O Si O O Si O Si Hf Hf Hf Hf Hf O O O O Hf O O Hf O Hf Hf Hf O O O O Hf O Hf O O O O O O O O O O O O O O O Hf Hf O Hf O Hf O O O Hf O Hf O O O O Hf O Hf O Hf Hf Hf O O O O O O O O O Hf O Ta O O O O O O Sc O O O Ta O Ta Sc O O Sc Ta O O O O O Sc O O O Ta Sc O Ta O O Sc", "tags": "111011110011111000011110100010110000011011011000010000010010110001100001212121212122212122111222111222212211211212212212111122111111212212212211111111111111111111111111111111111111", "positions_angstrom": [[1.349, 2.353, 10.613], [5.1, 9.11, 11.272], [2.386, 4.819, 9.744], [6.349, 4.383, 5.498], [6.684, 8.821, 9.171], [3.643, 8.396, 11.428], [3.5, 5.286, 10.826], [6.578, 7.033, 11.23], [3.03, 7.819, 5.851], [0.044, 4.913, 8.229], [10.079, 10.412, 10.134], [3.707, 5.47, 14.964], [2.02, 3.639, 14.243], [7.577, 4.696, 10.811], [2.72, 1.646, 10.249], [4.617, 9.996, 6.019], [5.6, 1.878, 5.505], [1.66, 4.864, 8.285], [2.139, 3.711, 7.253], [3.588, 6.882, 11.006], [3.084, 8.744, 12.926], [7.823, 3.12, 10.502], [2.509, 9.496, 8.941], [7.954, 4.515, 5.763], [6.421, 5.704, 10.312], [3.749, 8.804, 8.2], [10.024, 2.492, 7.184], [2.183, 3.877, 5.632], [6.598, 2.658, 9.6], [4.959, 3.397, 7.578], [10.312, 8.303, 12.009], [2.625, 5.101, 13.777], [3.728, 3.622, 5.202], [8.817, 10.15, 5.899], [9.662, 0.844, 5.167], [1.021, 2.878, 5.037], [1.15, 9.013, 8.197], [10.049, 2.608, 13.465], [6.498, 6.253, 8.798], [2.187, 6.271, 7.69], [3.152, 4.73, 12.297], [8.446, 9.828, 15.851], [5.723, 0.973, 7.977], [9.488, 8.252, 9.454], [2.51, 0.598, 9.005], [6.803, 7.678, 8.05], [1.872, 5.429, 5.223], [10.202, 9.527, 8.681], [5.679, 7.827, 6.881], [6.155, 3.102, 17.384], [5.149, 3.364, 5.95], [10.038, 2.383, 5.556], [9.385, 9.998, 7.4], [8.171, 4.303, 7.378], [5.798, 0.552, 6.395], [4.043, 2.41, 9.752], [9.48, 3.697, 8.126], [8.848, 3.365, 5.016], [7.763, 3.693, 14.966], [4.233, 8.568, 6.686], [6.567, 8.595, 10.791], [9.195, 3.086, 9.578], [7.244, 10.468, 6.016], [8.555, 5.945, 5.246], [9.135, 7.288, 5.966], [5.017, 4.9, 10.45], [5.301, 2.346, 8.748], [8.223, 7.359, 7.324], [0.26, 7.228, 6.143], [1.817, 6.752, 6.179], [8.934, 8.699, 5.164], [9.422, 8.985, 10.92], [1.374, 1.105, 24.307], [0.377, 4.621, 20.716], [3.969, 2.855, 23.222], [8.166, 5.574, 15.611], [9.217, 6.355, 23.198], [4.334, 2.802, 21.094], [2.852, 4.604, 22.926], [3.985, 6.452, 17.597], [8.097, 4.606, 22.914], [3.005, 2.888, 19.47], [5.34, 2.859, 24.695], [7.782, 9.849, 24.732], [6.634, 1.104, 24.318], [4.642, 8.809, 18.71], [3.97, 6.357, 23.219], [0.586, 4.091, 17.496], [9.215, 9.855, 23.198], [2.526, 2.853, 24.743], [8.789, 0.957, 15.736], [4.49, 2.973, 15.326], [6.808, 9.802, 20.85], [6.634, 4.605, 24.315], [10.584, 2.855, 24.674], [1.378, 4.602, 24.308], [1.675, 2.847, 21.039], [9.094, 9.112, 14.618], [9.924, 4.909, 18.977], [5.379, 1.111, 22.736], [5.379, 8.105, 22.735], [7.783, 6.355, 24.729], [2.524, 6.355, 24.735], [6.947, 9.338, 16.245], [8.098, 8.104, 22.911], [10.626, 1.108, 22.717], [6.683, 6.354, 20.78], [1.893, 4.604, 19.259], [10.627, 8.109, 22.719], [3.984, 1.089, 19.147], [4.209, 9.788, 21.028], [6.636, 8.102, 24.313], [8.344, 6.311, 19.344], [7.782, 2.856, 24.731], [1.378, 8.106, 24.306], [4.101, 6.618, 20.698], [3.967, 9.858, 23.218], [5.338, 9.858, 24.69], [0.708, 2.292, 16.123], [2.523, 9.856, 24.739], [8.305, 9.744, 19.386], [2.791, 3.435, 17.22], [5.577, 0.971, 20.566], [9.536, 9.816, 21.092], [10.585, 6.356, 24.673], [5.338, 6.357, 24.695], [9.55, 2.934, 21.082], [5.643, 8.134, 20.526], [1.489, 6.401, 20.805], [5.791, 4.503, 20.598], [9.763, 8.052, 19.258], [5.601, 8.004, 16.906], [9.215, 2.856, 23.199], [10.748, 1.371, 20.622], [2.851, 1.107, 22.924], [10.626, 4.603, 22.721], [1.923, -0.122, 17.716], [2.853, 8.109, 22.925], [5.377, 4.61, 22.736], [7.088, 8.023, 18.93], [10.582, 9.861, 24.672], [8.098, 1.104, 22.92], [9.428, 6.257, 21.107], [0.595, 8.223, 20.705], [6.248, 6.117, 16.283], [3.004, 9.856, 19.103], [1.601, 6.325, 13.928], [2.516, 9.085, 10.498], [1.041, 2.216, 18.767], [3.258, 0.979, 11.698], [8.815, 6.468, 14.125], [1.576, 10.106, 20.46], [2.622, 7.104, 15.741], [6.89, 0.799, 18.841], [2.788, 0.726, 14.755], [9.327, 9.579, 17.279], [2.435, 0.031, 13.053], [8.237, 2.124, 11.65], [9.358, 2.745, 15.112], [10.313, 7.698, 13.889], [4.363, 4.502, 19.176], [1.406, 6.102, 17.37], [10.565, 0.873, 17.419], [7.487, 2.672, 18.494], [7.298, 4.587, 19.124], [2.11, 8.045, 19.093], [0.706, 0.285, 12.715], [7.886, 9.313, 11.394], [10.041, 4.532, 15.818], [10.498, 7.695, 17.284], [8.832, 6.584, 17.268], [4.129, 8.398, 15.805], [9.091, 2.869, 17.508], [2.927, 6.221, 19.161], [4.829, 4.59, 16.56], [6.747, 2.676, 20.457], [2.761, 2.495, 15.491], [9.466, 0.875, 19.127], [0.93, 8.179, 15.652], [10.194, 1.746, 11.578]]}, "run_times": ["melt and quench of 2 cells with the learned potential PET-MAD, 64 runs (180 atoms): 2,666 to 7,675 s each on 4 vCPUs (AMD EPYC, Intel Xeon).", "r²SCAN relaxation, 128 runs (180 atoms): 144 to 955 s each on 16 vCPUs (AMD EPYC, Intel Xeon).", "HSE06 single point, 4 runs (180 atoms): 532 to 933 s each on 16 vCPUs (AMD EPYC)."]}